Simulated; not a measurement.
{"formula": "Ca2Pt4CuGe3", "space_group": "P-4m2", "property": "relaxed structure and formation energy", "method": {"name": "r²SCAN", "program": "our DFT code", "known_error": "On alloys and other crystals with few anions or none in our tests, it missed measured formation enthalpies by 0.05 eV per atom and volumes by 1.5% on average. Its competing phases and elements may have used any of our builds. Put on one zero, their energies agreed within 0.13 meV per atom in nine of ten, but about one magnetic run in fifty ended in another state."}, "notes": ["A learned potential took the relaxation's first steps, and DFT finished it. No distortion of lower symmetry was looked for, except any that an order of spins or orbitals brings, so the crystal may be unstable against one.", "The values with spin–orbit coupling rest on a further run, with no atom moved. All the others leave it out. In our tests on six compounds, our DFT code and VASP differed by 0.01 eV per atom on average in the coupling's effect on the formation energy.", "The hull is built from a list of measured and predicted phases of these elements, in the same method. Most of those were relaxed by a learned potential and then loosely by DFT, which in a few left the potential's cell as it was.", "In our tests the cohesive energies of 22 transition metals missed by 0.4 eV per atom on average, and a compound carries its elements' errors in proportion.", "The states at the Fermi level are averaged over about 0.1 eV.", "A label such as Pt1 counts that element's sites, in the structure's order.", "The formation energy is relative to fcc Ca, fcc Pt, fcc Cu and diamond Ge.", "Our list of phases has no other structure of this formula, so none was compared."], "values": {"formation_energy_eV_per_atom": -0.787, "energy_above_hull_meV_per_atom": 4, "cohesive_energy_eV_per_atom": 5.03, "band_gap_eV": 0.0, "states_at_fermi_level_per_eV_per_atom": 0.53, "unenhanced_sommerfeld_coefficient_mJ_per_K2_per_mol_of_atoms": 1.26, "density_g_per_cm3": 10.38, "volume_Å3_per_atom": 18.26, "magnetic_order": "none", "formation_energy_with_spin_orbit_eV_per_atom": -0.764, "band_gap_with_spin_orbit_eV": 0.0, "states_at_fermi_level_with_spin_orbit_per_eV_per_atom": 0.55, "dimensions_of_bonding": 3, "is_polar": false, "nearest_neighbours_Å": {"Pt–Ge": 2.42, "Pt–Cu": 2.52, "Ca–Pt": 3.16}, "neighbours": {"Ca": "8 Pt (4 at 3.16 and 4 at 3.42 Å), 6 Ge (4 at 3.21 and 2 at 3.30 Å) and 2 Cu at 3.30 Å", "Pt1 and Pt2": "4 Ge at 2.53 Å, 4 Pt at 2.94 Å and 4 Ca at 3.42 Å", "Pt3": "3 Ge (1 at 2.42 and 2 at 2.52 Å), 2 Cu at 2.52 Å and 4 Ca at 3.16 Å", "Cu": "4 Pt at 2.52 Å, 4 Ge at 2.94 Å and 4 Ca at 3.30 Å [distorted cuboctahedron]", "Ge1": "4 Pt at 2.52 Å, 4 Cu at 2.94 Å and 4 Ca at 3.30 Å [distorted cuboctahedron]", "Ge2": "5 Pt (1 at 2.42 and 4 at 2.53 Å) and 4 Ca at 3.21 Å"}, "lowest_mixture_of_other_formulas": [{"formula": "CaPt2Ge2", "space_group": "P2_1/c", "share_of_atoms": 0.536, "formation_energy_eV_per_atom": -0.848, "structure_is_from": "OQMD"}, {"formula": "Ca4Pt7Ge6", "space_group": "Im-3m", "share_of_atoms": 0.243, "formation_energy_eV_per_atom": -0.893, "structure_is_by_analogy": true}, {"formula": "PtCu7", "space_group": "Fm-3m", "share_of_atoms": 0.114, "formation_energy_eV_per_atom": -0.088, "structure_is_from": "Alexandria"}, {"formula": "CaPt2", "space_group": "Fd-3m", "share_of_atoms": 0.107, "formation_energy_eV_per_atom": -1.024, "structure_is_from": "the Materials Project"}], "energy_above_that_mixture_meV_per_atom": 4}, "structure": {"cell": {"a": 4.163, "c": 10.534}, "sites": [["Ca", "2g", 0, 0.5, 0.257], ["Pt", "1a", 0, 0, 0], ["Pt", "1b", 0.5, 0.5, 0], ["Pt", "2g", 0, 0.5, 0.6348], ["Cu", "1c", 0.5, 0.5, 0.5], ["Ge", "1d", 0, 0, 0.5], ["Ge", "2g", 0, 0.5, 0.8643]], "relaxed_in": "r²SCAN", "before_relaxation": {"source": "a calculated one from the Alexandria database", "space_group": "P-4m2", "cell": {"a": 4.221, "c": 10.584}, "sites": [["Ca", "2g", 0, 0.5, 0.2583], ["Pt", "1a", 0, 0, 0], ["Pt", "1b", 0.5, 0.5, 0], ["Pt", "2g", 0, 0.5, 0.6353], ["Cu", "1c", 0.5, 0.5, 0.5], ["Ge", "1d", 0, 0, 0.5], ["Ge", "2g", 0, 0.5, 0.8655]]}}, "notes_on_the_results": {"notes": ["No lower state came from starting with parallel or opposed spins."]}, "run_times": {"relaxation_and_ground_state": ["The learned potential PET-MAD, first guess at the structure, which DFT may not use (10 atoms): 13 s on 4 vCPUs (Intel Xeon).", "Our DFT code, r²SCAN single point, 9 runs (10 atoms): from 13 s (196 k-points, light settings) to 30 s (486 k-points) on 4 vCPUs (AMD EPYC), summing to 3.2 min.", "Our DFT code, r²SCAN single point, 3 runs (20 atoms, spin-polarised, light settings): from 29 s (98 k-points) to 35 s (128 k-points) on 16 vCPUs (AMD EPYC), summing to 94 s.", "Our DFT code, r²SCAN relaxation (10 atoms, 196 k-points, 5 steps): 33 s on 4 vCPUs (AMD EPYC).", "Our DFT code, r²SCAN single point with band energies (10 atoms, 256 k-points, bands at 126 k-points): 15 s on 16 vCPUs (AMD EPYC).", "Our DFT code, r²SCAN single point with density of states (10 atoms, 147 k-points, 1,176-point k-mesh for the density of states): 39 s on 4 vCPUs (AMD EPYC).", "Our DFT code, r²SCAN+SOC single point with density of states (10 atoms, 147 k-points, 1,176-point k-mesh for the density of states): 46 s on 16 vCPUs (AMD EPYC).", "Together these used 60 vCPU-minutes."]}}